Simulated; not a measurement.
{"formula": "Li5OsO6", "space_group": "C2/m", "property": "magnetic ground state among collinear orders", "method": {"name": "r²SCAN", "program": "dft", "known_error": "On insulators without a U in our tests, it told rightly whether a magnet has a net moment or is an antiferromagnet in 124 of 135, missed measured ordered moments by 0.4 μB on average, and gave an order to 9 of 22 that really have none. Its competing phases and elements may have used any of our builds. Put on one zero, their energies agreed within 0.13 meV per atom in nine of ten, but about one magnetic run in fifty ended in another state."}, "notes": ["The moments are spins alone, and a site's is that within a sphere whose radius is about 0.4 of its atom's shortest bond. That holds only a third to three quarters of a 4d or 5d ion's spin.", "A label such as O2 counts that element's sites, in the structure's order.", "The values with spin–orbit coupling rest on a further run, with no atom moved and the spins started along c. All the others leave it out.", "The magnetic orders were compared without spin–orbit coupling, which is strong on Os, and can change which is lowest."], "caution": "Some of these results are doubtful; see the notes after them.", "values": {"magnetic_order": "antiferromagnetic", "kind_of_order_is_decided_in_this_method": true, "net_moment_μB_per_formula_unit": 0.0, "site_moments_μB": {"Os": [0.41, -0.41], "O2": [0.07, -0.07]}, "with_spin_orbit": {"sizes_of_spin_moments_μB": {"Os": 0.37}}, "without_it_on_the_same_k_points": {"sizes_of_spin_moments_μB": {"Os": 0.41}}, "list_of_orders": [{"order": "the ground state's order (spins opposed in all of the Os–Os pairs at 4.97 Å, none at 5.02 Å and all at 5.76 Å)", "energy_meV_per_magnetic_atom": -1.5}, {"order": "parallel spins", "energy_meV_per_magnetic_atom": 0}, {"order": "spins opposed in half of the Os–Os pairs at 4.97 Å, 1/3 at 5.02 Å and half at 5.76 Å", "energy_meV_per_magnetic_atom": 7.0}, {"order": "spins opposed in none of the Os–Os pairs at 4.97 Å, 2/3 at 5.02 Å and all at 5.76 Å", "energy_meV_per_magnetic_atom": 7.7}]}, "structure": {"cell": {"a": 5.012, "b": 8.714, "c": 4.972, "beta": 109.59}, "sites": [["Li", "2a", 0, 0, 0], ["Li", "4g", 0, 0.3164, 0], ["Li", "4h", 0, 0.1706, 0.5], ["Os", "2d", 0, 0.5, 0.5], ["O", "4i", 0.2734, 0, 0.7253], ["O", "8j", 0.2329, 0.3452, 0.7372]], "relaxed_in": "r²SCAN", "starting_structure": "a calculated one from the Materials Project"}, "ground_state": {"method": "r²SCAN", "program": "dft", "energy_above_hull_meV_per_atom": 0}, "notes_on_the_results": {"notes": ["By their coarse meshes of k-points, the list's energies can be several meV off.", "Spins are opposed in all of the Os–Os pairs at 4.97 Å and in none at 5.02 Å. The spins form alternating (001) layers, 4.7 Å apart.", "This is the lowest state found from eight collinear starts. The list's distances and energies, per Os, are from rougher runs with fewer k-points, on the structure relaxed from parallel spins. With the two compared states relaxed and with the full k-points, this state lies 1.8 meV per Os below parallel spins. The list leaves out further states, from +13.9 up.", "Without a U, the gap in r²SCAN of a compound with moments on an open d shell can be several times too narrow."]}}